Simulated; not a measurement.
{"formula": "KLi2ScCl6", "space_group": "R3", "property": "electric field gradients and quadrupole couplings", "method": {"name": "r²SCAN", "program": "dft", "known_error": "In our tests on 74 crystals, 83 quadrupole couplings of various elements lay typically 10% from the measured ones, and within 25% four times in five, though small ones can be far off."}, "notes": ["The gradients are for atoms at rest. Vzz is the tensor's principal value of largest size. A coupling is the size of eQVzz/h, for the isotope's tabulated quadrupole moment Q (Stone, IAEA, INDC(NDS)-0833, 2021). A site's number counts its element's sites in the structure's order.", "The remaining notes are on the crystal's structure and ground state.", "The gap of a halide in r²SCAN is typically 25 to 35% too narrow, by our tests."], "caution": "Some of these results are doubtful; see the notes after them.", "values": {"sites": {"K": {"Vzz_1e21_V_per_m2": 0.91, "asymmetry": 0.0, "isotope": "39K", "quadrupole_coupling_size_MHz": 1.33, "highest_NQR_line_MHz": 0.667}, "Li1": {"Vzz_1e21_V_per_m2": 0.035, "asymmetry": 0.0, "isotope": "7Li", "quadrupole_coupling_size_MHz": 0.034, "highest_NQR_line_MHz": 0.017}, "Li2": {"Vzz_1e21_V_per_m2": 0.0}, "Sc": {"Vzz_1e21_V_per_m2": -0.048, "asymmetry": 0.0, "isotope": "45Sc", "quadrupole_coupling_size_MHz": 0.253, "highest_NQR_line_MHz": 0.054}, "Cl1": {"Vzz_1e21_V_per_m2": 5.67, "asymmetry": 0.67, "Vzz_axis": "towards a neighbouring Sc", "isotope": "35Cl", "quadrupole_coupling_size_MHz": 11.2, "highest_NQR_line_MHz": 6.0}, "Cl2": {"Vzz_1e21_V_per_m2": -4.25, "asymmetry": 0.99, "isotope": "35Cl", "quadrupole_coupling_size_MHz": 8.4, "highest_NQR_line_MHz": 4.84}}}, "structure": {"cell": {"a": 6.68, "c": 18.398}, "sites": [["K", "3a", 0, 0, 0], ["Li", "3a", 0, 0, 0.2056], ["Li", "3a", 0, 0, 0.717], ["Sc", "3a", 0, 0, 0.5209], ["Cl", "9b", 0.0063, 0.3486, 0.1179], ["Cl", "9b", 0.0888, 0.7406, 0.2742]], "relaxed_in": "r²SCAN", "starting_structure": "a calculated one from the Alexandria database"}, "ground_state": {"method": "r²SCAN", "program": "dft", "energy_above_hull_meV_per_atom": 36, "magnetic_order": "none"}, "notes_on_the_results": {"notes": ["By Löwdin's projections, Cl1's p orbital along the axis of Vzz holds 1.81 electrons, and the two across it 1.91 each on average; Cl2's p orbital along the axis of Vzz holds 1.92 electrons, and the two across it 1.86 each on average. These counts move charge from anions to cations, so they compare only between sites with like neighbours, and to about 0.03 electron. In our tests an imbalance of under 0.2 electron followed the gradient poorly.", "At Li2, Vzz is under 0.005 in size, and is counted as zero.", "Where the asymmetry is near 1, Vzz's sign and axis say little."]}, "run_times": {"this_property": ["r²SCAN single point with electric field gradients (10 atoms, 196 k-points): 19 s on 4 vCPUs (Intel Xeon).", "r²SCAN single point (10 atoms, 196 k-points): 21 s on 4 vCPUs (Intel Xeon).", "Together these used 2.7 vCPU-minutes."]}}